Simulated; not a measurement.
{"defect": "a dangling bond on Si, backed by three Si", "passivant": "Cl", "place": "0.6 Å into the Si from interface 2, the lower (001) face of Si under HfSiO₄", "stack": "HfSiO₄ on Si(001)", "series": ["one dangling bond's passivants (at H126, a dangling bond on Si, backed by three Si) in a stack of HfSiO₄ on Si(001), by the passivant", "Cl on the dangling bonds in a stack of HfSiO₄ on Si(001)"], "model": "The clean cell has 234 atoms and is 10.9 × 10.9 Å in the plane. It repeats 17 Å of Si and 16 Å of amorphous HfSiO₄, with no vacuum. The cell is a periodic stack of 17 Å of Si(001), at its own r²SCAN lattice in the plane, and 16 Å of amorphous HfSiO₄, of about 5.5 g/cm³. The channel's two faces have 24 Si–O and 4 Si–H bonds, and 2 Si–Si between their own atoms. The film has just enough oxygen to close every shell. The learned potentials NEP89 and PET-MAD melted the film and cooled it over about 160 ps, with restraints that kept the faces' chosen bonds, the layers and a small dipole, and kept it from crystallising. It was chosen from several such quenches for a clean gap and a weak field in the channel, in r²SCAN. r²SCAN made and undid 24 defects in it, to let it settle, and relaxed its atoms and its period. A real interface has many local structures, and this is only one model.", "method": "Plane-wave PAW DFT in our DFT code, with waves that fade out about a cutoff of 510 eV and end at 561, the one k-point (¼, ¼, ¼) and 0.01 eV of Gaussian smearing. The meta-GGA r²SCAN and the screened hybrid HSE06 each relaxed all the atoms, at a fixed lattice. The learned potential PET-MAD, which knows no charge, relaxed 11 starts of the bare defect and 40 with the passivant, and proposed their forms. Rough neutral single points, and then the relaxed states' orbitals, suggested which charges could be stable with the Fermi level between about -1.6 and 2.6 eV on HSE06's scale below. No charge past ±4 was tried, nor past ±2 in a cell that differs from the clean one only by an O atom or an added H. r²SCAN relaxed the likeliest forms, and any that were built by rule, with the charge +1, 0 or −1 when bare and 0 with the passivant. In each charge that the passivated one held, it also relaxed any new form among the lowest two that another learned potential found from those forms and 32 or more distortions. For the passivated defect that search had two rounds, whose starts and forms are counted together, repeats included. The second had more and other distortions, and handed up to twice as many forms to r²SCAN. HSE06 relaxed the lowest of them, and further starts. Each charge's lowest state was then solved again with a free spin and a search for lower electronic states. A charge counts only if it stays at the defect, and its periodic images are removed by this study's own solution of Komsa and Pasquarello's model for layered dielectrics. The single points are only of the charges that HSE06 holds. So small a cell can't show a shallow level. A layer's band edges are calculated apart, in the same functional on a k-mesh, and lined up by the potential at its inner atoms. They are the bulk material's, and lack a thin layer's confinement, though a monolayer's are those of the lone sheet. A crystal's have r²SCAN's shift from spin–orbit coupling, which nothing else has, and a glass's lie in the tails of its bands. No energy has vibrations or temperature.", "known_errors": "Against 10 measured activation energies of H₂'s reaction with dangling bonds and of the H's loss, with zero-point terms, HSE06 was 0.35 eV off on average (16% of their size). That missed our marks, but beat predicting no change between like cases. The others' mean misses were: HISS 0.36 eV (17%), r²SCAN 0.39 eV (18%). At the Si and Ge of a channel, its barriers counted from H₂ in the gas were on average 0.33 eV too low (21%), and its energies to free an H atom 0.48 eV too high (18%). Some of the measured barriers count from H₂ dissolved in the oxide, which could move that first error by 0.1 eV (6%) either way. Those are all in Si, SiGe, SiC or SiO₂, and no other material's, passivant's or step's energy was checked. r²SCAN's anharmonic X–H stretches were on average 2.6% from 12 measured ones, some of them on free surfaces. That failed our check, as it did no better between like cases than predicting no change. Against 10 measured levels of dangling bonds at Si and SiC under SiO₂, HSE06 was 0.58 eV off on average (28% of the gap). That failed our check, as it did no better between like cases than predicting no change. On Si its +1/0 levels were on average 0.31 eV too low (28%), and its 0/−1 levels 0.13 eV too high (12%). On SiC those of a C adatom over a second-layer C, which may not be the measured centre, were 2.01 eV too high (62%). Against 46 measured levels of main-group defects in bulk crystals, placed in the middle of such stacks' channels, HSE06 gave a value for 43, and was 0.13 eV off on average (7% of the gap). That missed our marks, but beat predicting no change between like cases. Against 24 measured levels of transition metals placed likewise, HSE06 was 0.18 eV off on average (13% of the gap). That passed our check. Against 9 measured levels in insulators, which are less surely assigned, HSE06 gave a value for 7, and was 0.54 eV off on average (8% of the insulator's calculated gap), mostly too low. That missed our marks, but beat predicting no change between like cases. Against 36 measured valence offsets at insulators, HSE06 was 0.73 eV off on average (36% of their size), mostly too low. That missed our marks, but beat predicting no change between like cases. HSE06's isotropic hyperfine couplings were a median of 22% from 9 measured ones. That missed our marks, but beat predicting no change between like cases. A 4×4 k-mesh moved r²SCAN's formation energies of seven defects by up to 0.03 eV (about 1%) in a stack on Si that is 12 Å wide, and a Si vacancy's by 0.18 eV (about 5%) in one of 11 Å. The search for forms had one round unless the method says two, and it can miss a lower one, above all in a glass. After one round, a harder search put some charge over 0.1 eV lower in r²SCAN in 18 of 70 random defects, by 0.55 eV on average (19% of those formation energies) and up to 1.3. After two, a third round did so in 8 of 50 others, by 0.47 eV on average (23% of those formation energies) and up to 1.0. A state with fewer than two unpaired electrons had our DFT code's light search for lower electronic states, and its standard one lowered none of 180 such states. In 139 defects, VASP's r²SCAN levels on the same structures differed by 0.02 eV on average (0.8% of the first layer's HSE06 gap). In 73 cases drawn at random, a wider search from another seed found a passivated form over 0.1 eV lower in r²SCAN for 21, by up to 3.44 eV (74% of its binding energy). In 69 cases, VASP's r²SCAN binding energy on the same structures differed by 0.03 eV on average (0.5%).", "notes": ["The stack was built round an H atom at this site, so a larger passivant may have less room than one that was there as the insulator grew.", "In each charge the search preferred forms in which the passivant stays as a cap on that atom. One with other bonds can be lower.", "With the passivant: No other charge was run, as no form had an orbital at the defect that could take one in that range. This cell can't show a shallow level.", "With the passivant: The defect may have further levels in its own layer's wider gap, since a charge whose orbital lies in the bands of Si can't be kept on it here."], "conventions": "Edges, levels and orbitals count from each functional's own valence edge of Si, where that layer comes nearest to the bare defect. A built-in field makes that edge vary with depth, which moves any energy that changes the charge. A binding energy is what it takes to remove the passivant, and a reaction energy is negative where passivation gives energy off. An energy at an edge or at mid-gap has the Fermi level there in Si, and each defect in its lowest held charge. Atoms keep their numbers in the clean stack, added ones follow those, and z runs across the layers. Each near atom is at its periodic image nearest the defect, so a bond may cross the cell's edge. An IAO charge is an atom's charge in our DFT code's intrinsic atomic orbitals.", "band_edges_eV": {"HSE06": {"Si": {"valence": 0.0, "conduction": 1.13}, "amorphous HfSiO₄": {"valence": -3.33, "conduction": 2.57}}, "HISS": {"Si": {"valence": 0.0, "conduction": 1.41}, "amorphous HfSiO₄": {"valence": -3.78, "conduction": 2.96}}, "TASK": {"Si": {"valence": 0.0, "conduction": 1.0}, "amorphous HfSiO₄": {"valence": -3.08, "conduction": 2.63}}, "r²SCAN": {"Si": {"valence": 0.0, "conduction": 0.76}, "amorphous HfSiO₄": {"valence": -2.79, "conduction": 1.96}}, "G₀W₀ from HSE06, in the bulk crystal, on HSE06's scale, with no like correction to the defect's levels": {"known_error": "G₀W₀'s edges aren't shown to be better than the hybrids'. It has no vertex terms or vibrations, its gap of Si is 1.41 eV, or 26% over the 1.12 measured at room temperature, and a start from r²SCAN made seven crystals' gaps 6 to 15% narrower.", "Si": {"valence": -0.55, "conduction": 0.86}}}, "binding_energy_eV": {"against a free Cl atom": {"with both in charge 0": {"HSE06": 3.82, "HISS": 3.85, "r²SCAN": 3.96}, "at the valence edge": {"HSE06": 3.73, "HISS": 3.65, "r²SCAN": 3.96}, "at mid-gap": {"HSE06": 3.82, "HISS": 3.85, "r²SCAN": 3.96}, "at the conduction edge": {"HSE06": 3.54, "HISS": 3.65, "r²SCAN": 3.8}}}, "reaction_energy_at_mid-gap_eV": {"exchanging atoms with Cl₂ molecules": {"HSE06": -2.51, "HISS": -2.65, "r²SCAN": -2.66}, "from HCl, giving off 1/2 H₂": {"HSE06": -1.53, "HISS": -1.63, "r²SCAN": -1.69}}, "effect on the gap of Si": {"bare, it has a deep level in the gap; with the passivant, it is neutral across the gap": ["HSE06", "HISS", "r²SCAN"]}, "lowest_held_charges_as_the_Fermi_level_rises_through_that_gap": {"bare": {"HSE06": ["+1", "0", "−1"], "HISS": ["+1", "0", "−1"], "TASK": ["0", "−1"], "r²SCAN": ["0", "−1"]}, "passivated": {"HSE06": ["0"], "HISS": ["0"], "r²SCAN": ["0"]}}, "charge_transition_levels_eV": {"bare": {"+1/0": {"HSE06": 0.09, "HISS": 0.2, "TASK": -0.28, "r²SCAN": -0.18}, "0/−1": {"HSE06": 0.85, "HISS": 1.21, "TASK": 0.57, "r²SCAN": 0.6}}, "passivated": "No deep level was found."}, "agreement_of_the_functionals": {"spread_of_the_binding_energy_at_mid-gap": "0.14 eV, or 4% of HSE06's binding energy", "all_give_the_reaction_with_the_elements_one_sign": true, "all_give_one_effect_on_the_gap": true}, "bare_at_mid-gap_in_HSE06": [{"charge": "0", "net_spin_moment_mu_B": 1, "atoms": [{"atom": "Si8", "bonds_angstrom": {"Si15": 2.327, "Si16": 2.334, "Si5": 2.396}, "bond_angles_degrees": [105.0, 111.9, 112.3], "iao_charge": -0.04, "iao_charge_in_the_clean_stack": 0.07}], "largest_move_of_a_host_atom_angstrom": {"within 5 Å": 0.07, "beyond": 0.01}, "hirshfeld_spins": {"Si8": 0.58}, "hyperfine_couplings_MHz": [{"atom": "Si8", "isotope": "Si-29", "isotropic": -302.1, "principal_values": [-438.1, -234.6, -233.5]}, {"atom": "Si22", "isotope": "Si-29", "isotropic": -40.5, "principal_values": [-47.0, -38.2, -36.5]}, {"atom": "Si23", "isotope": "Si-29", "isotropic": -37.9, "principal_values": [-44.1, -35.5, -34.1]}, {"atom": "Si5", "isotope": "Si-29", "isotropic": -9.9, "principal_values": [-17.4, -7.0, -5.4]}], "localised_orbitals": [{"eV": -0.24, "spin": "up", "filling": 1.0, "share_on_the_near_atoms": 0.69, "largest_shares": {"Si8": 0.35, "Si16": 0.06}}, {"eV": 1.22, "spin": "down", "filling": 0.0, "share_on_the_near_atoms": 0.66, "largest_shares": {"Si8": 0.35}}], "included_correction_for_periodic_images_eV": 0.0}], "passivated_in_HSE06": [{"charge": "0", "net_spin_moment_mu_B": 0, "atoms": [{"atom": "Cl235", "bonds_angstrom": {"Si8": 2.071}, "iao_charge": -0.28}, {"atom": "Si8", "bonds_angstrom": {"Cl235": 2.071, "Si15": 2.32, "Si16": 2.331, "Si5": 2.435}, "bond_angles_degrees": [103.5, 104.1, 106.3, 110.6, 114.8, 117.6], "iao_charge": 0.28, "iao_charge_in_the_clean_stack": 0.07}], "new_bonds_angstrom": {"Si8–Cl235": 2.07}, "largest_move_of_a_host_atom_angstrom": {"within 5 Å": 0.16, "beyond": 0.07}, "included_correction_for_periodic_images_eV": 0.0, "near_atoms_angstrom": {"Cl235": [0.42, -0.44, -0.84], "Si8": [-0.42, 0.44, 0.84], "Si15": [-1.44, -1.33, 1.93], "Si16": [1.35, 1.42, 2.01], "Si5": [-2.21, 2.05, 0.49], "O123": [-2.67, 2.0, -1.06], "O188": [-1.65, 0.36, -3.12], "O159": [0.84, -0.53, -3.78], "O125": [-2.59, -2.84, -1.02], "O234": [1.29, 2.04, -3.2], "O121": [3.43, -2.15, -0.9], "Si140": [-0.76, -0.57, -4.08], "Si211": [1.93, 0.68, -3.77], "O137": [3.24, 0.28, -2.83], "Si22": [-0.01, 2.76, 3.36], "Si23": [-2.76, -0.02, 3.37], "O173": [1.18, -3.67, -2.31], "Si13": [-1.37, 3.95, 1.81], "Si12": [-4.01, 1.35, 1.9]}}], "run_times": ["r²SCAN relaxation in our DFT code, 10 runs (233 to 234 atoms): 97 to 539 s each on 16 vCPUs (AMD EPYC, Intel Xeon).", "search of the defect's forms with the learned potential PET-MAD, 3 runs (233 to 234 atoms): 212 to 281 s each on 16 vCPUs (AMD EPYC, Intel Xeon).", "r²SCAN single point with a search for lower states in our DFT code, 4 runs (233 to 234 atoms): 191 to 546 s each on 16 vCPUs (AMD EPYC, Intel Xeon).", "r²SCAN rough single points on the proposed forms in our DFT code, 3 runs (233 to 234 atoms): 81 to 149 s each on 16 vCPUs (AMD EPYC, AMD EPYC 9755, Intel Xeon).", "HSE06 relaxation in our DFT code (234 atoms): 419 s on 16 vCPUs (AMD EPYC).", "HSE06 single point with a search for lower states in our DFT code, 4 runs (233 to 234 atoms): 46 to 58 s each on one H200.", "HSE06 relaxation in our DFT code, 3 runs (233 atoms): 17 to 27 s each on one H200.", "HISS single point with a search for lower states in our DFT code, 3 runs (233 atoms): 854 to 1,445 s each on 32 vCPUs (AMD EPYC, Intel Xeon).", "HISS single point with a search for lower states in our DFT code, 2 runs (234 atoms): 67 to 94 s each on one H100.", "TASK single point with a search for lower states in our DFT code, 4 runs (233 to 234 atoms): 209 to 420 s each on 16 vCPUs (AMD EPYC, Intel Xeon).", "r²SCAN relaxation in our DFT code, 2 runs (234 atoms): 12 to 14 s each on one H100.", "relaxations with a learned potential, and not DFT, 2 runs (234 atoms): 3 to 8 s each on one shared H100.", "r²SCAN single point with a search for lower states in our DFT code (234 atoms): 15 s on one H100.", "HSE06 relaxation in our DFT code (234 atoms): 18 s on one H100.", "HSE06 single point with a search for lower states in our DFT code (234 atoms): 49 s on one H100."]}